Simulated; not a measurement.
{"formula": "Ba2InPuO6", "space_group": "P-1", "property": "relaxed structure and formation energy", "method": {"name": "r²SCAN", "program": "dft", "known_error": "On compounds of Pa to Cm in our tests, with or without rVV10, it missed over 50 measured formation enthalpies by 0.07 to 0.08 eV per atom and 147 volumes by 2.2% on average."}, "notes": ["A learned potential took the relaxation's first steps, and DFT finished it. No distortion of lower symmetry was looked for, except any that an order of spins or orbitals brings, so the crystal may be unstable against one.", "The values with spin–orbit coupling rest on a further run, with no atom moved and the spins started along c. All the others leave it out. With Pa to Cm we haven't tested the coupling's effect on the formation energy against measurement, and it can differ much between functionals and between programs.", "The hull is built from a list of measured and predicted phases of these elements, in the same method. Most of those were relaxed by a learned potential and then loosely by DFT, which in a few left the potential's cell as it was.", "In our tests the cohesive energies of Th to Cm missed by up to 1 eV per atom.", "The density takes Pu's mass number as 244.", "A label such as O1 counts that element's sites, in the structure's order.", "The formation energy is relative to bcc Ba, tetragonal In, distorted δ-Pu (not its usual form, antiferromagnetic in r²SCAN, unlike the real metal) and O₂ molecules.", "A partly filled 5f shell has several states in r²SCAN, and a calculation can end in one that is up to 0.1 eV per atom above the lowest, with another gap and another ranking of the magnetic orders. An order of the 5f electrons can distort a crystal far more here than it really does: in our tests it strained a cubic one by 3.5%.", "The moments on plutonium are the spins alone, without the orbital moment, which opposes the spin and is usually as large or larger. The real moments on plutonium, and their order, may be quite different, or they may vanish.", "Plutonium has no stable isotope, so this crystal is radioactive.", "r²SCAN can choose the wrong magnetic order, or give one to a crystal that really has none."], "caution": "Some of these results are doubtful; see the notes after them.", "structure": {"cell": {"a": 6.023, "b": 6.023, "c": 6.024, "alpha": 60.23, "beta": 60.23, "gamma": 60.51}, "sites": [["Ba", "2i", 0.2475, 0.2513, 0.2501], ["In", "1a", 0, 0, 0], ["Pu", "1h", 0.5, 0.5, 0.5], ["O", "2i", 0.2181, 0.7306, 0.286], ["O", "2i", 0.235, 0.7139, 0.7817], ["O", "2i", 0.3011, 0.2038, 0.7477]], "relaxed_in": "r²SCAN", "before_relaxation": {"source": "a calculated one from the Alexandria database", "space_group": "I4/m", "cell": {"a": 6.072, "c": 8.682}, "sites": [["Ba", "4d", 0, 0.5, 0.25], ["In", "2a", 0, 0, 0], ["Pu", "2b", 0, 0, 0.5], ["O", "4e", 0, 0, 0.2536], ["O", "8h", 0.217, 0.2898, 0]]}}, "values": {"formation_energy_eV_per_atom": -2.868, "energy_above_hull_meV_per_atom": 0, "cohesive_energy_eV_per_atom": 5.54, "band_gap_eV": 1.19, "gap_is_direct": true, "least_direct_gap_eV": 1.19, "density_g_per_cm3": 7.78, "volume_Å3_per_atom": 15.56, "magnetic_order": "ferromagnetic", "kind_of_order_is_decided_in_this_method": false, "net_moment_μB_per_formula_unit": 3.0, "formation_energy_with_spin_orbit_eV_per_atom": -2.905, "band_gap_with_spin_orbit_eV": 1.16, "dimensions_of_bonding": 3, "is_polar": false, "nearest_neighbours_Å": {"Pu–O": 2.13, "In–O": 2.17, "Ba–O": 2.75}, "neighbours": {"Ba": "12 O at 2.75 to 3.32 Å [BaO₁₂ cuboctahedron]", "In": "6 O at 2.17 Å [InO₆ octahedron]", "Pu": "6 O at 2.13 Å [PuO₆ octahedron]", "O1": "1 Pu at 2.13 Å, 1 In at 2.17 Å and 4 Ba at 2.81 to 3.24 Å", "O2": "1 Pu at 2.13 Å, 1 In at 2.17 Å and 4 Ba at 2.82 to 3.23 Å", "O3": "1 Pu at 2.13 Å, 1 In at 2.17 Å and 4 Ba at 2.75 to 3.32 Å"}, "shortest_distances_of_other_pairs_Å": {"Ba–In": 3.67, "Ba–Pu": 3.68}, "lowest_mixture_of_other_formulas": [{"formula": "Ba3InPu2O9", "space_group": "P-3m1", "share_of_atoms": 0.5, "formation_energy_eV_per_atom": -2.998, "structure_is_from": "Alexandria"}, {"formula": "Ba2PuO5", "space_group": "C2/c", "share_of_atoms": 0.267, "formation_energy_eV_per_atom": -3.04, "structure_is_from": "Alexandria"}, {"formula": "BaIn2O4", "space_group": "P2_1/m", "share_of_atoms": 0.233, "formation_energy_eV_per_atom": -2.17, "structure_is_from": "OQMD"}], "energy_above_that_mixture_meV_per_atom": -52}, "notes_on_the_results": {"notes": ["The crystal's relaxation began in space group I4/m with 10 atoms in the primitive cell, and didn't keep that symmetry.", "Through its 12 O, Ba shares faces with 6 Ba, 4 In and 4 Pu, and corners with 12 Ba. Through its 6 O, In shares faces with 8 Ba, and corners with 6 Pu. Through its 6 O, Pu shares faces with 8 Ba, and corners with 6 In.", "Another structure of this formula, one from Alexandria in space group I4/m, lies 1 meV per atom above the crystal, which counts as a tie, and has nearly the same volume.", "The magnetic order is undecided, since an order that lay near or below parallel spins in rougher runs has no final run on this structure.", "The band gap is direct, at the zone-boundary point k = (0, 0.5, 0). Both edges of the gap belong to the majority spin. r²SCAN puts the filled 5f levels of plutonium too high and the empty ones too low, so the real gap may be much wider than r²SCAN's, as it was by 1.5 to 2 eV in our tests of three dioxides. Here k is in the reciprocal axes of the conventional cell."]}, "run_times": {"relaxation_and_ground_state": ["The learned potential PET-OMat, first guess at the structure, which DFT may not use (10 atoms): 7 s on 4 vCPUs (AMD EPYC).", "r²SCAN single point, 8 runs: from 16 s (10 atoms, 5×5×5 k-mesh, light settings) to 82 s (20 atoms, 64 k-points, spin-polarised, light settings) on 4 vCPUs (Intel Xeon), summing to 4.5 min.", "r²SCAN single point, 10 runs (spin-polarised): from 11 s (10 atoms, 8×8×8 k-mesh) to 2.1 min (20 atoms, 64 k-points, light settings) on 16 vCPUs, summing to 10 min.", "r²SCAN relaxation, 6 runs (spin-polarised): from 57 s (10 atoms, 5×5×5 k-mesh, 12 steps) to 42 min (20 atoms, 32 k-points, 16 steps) on 16 vCPUs, summing to 73 min.", "r²SCAN relaxation, with its SCF unconverged, 2 runs (20 atoms, 32 k-points, spin-polarised): 2.6 to 3.0 min each on 16 vCPUs (Intel Xeon).", "r²SCAN single point with band energies, 3 runs (10 atoms, 6×6×6 k-mesh, spin-polarised): from 62 s (bands at 228 k-points) to 76 s (bands at 30 k-points) on 16 vCPUs, summing to 3.5 min.", "r²SCAN single point with band energies (10 atoms, 48 k-points, bands at 15 k-points, spin-polarised): 1.7 min on 4 vCPUs (Intel Xeon).", "r²SCAN+SOC single point with band energies (10 atoms, 48 k-points, bands at 15 k-points): 50 s on 16 vCPUs (AMD EPYC).", "Together these used 25 vCPU-hours."]}}